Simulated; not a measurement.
{"formula": "SnSeS", "space_group": "P3m1", "property": "second-order optical susceptibility", "method": {"name": "r²SCAN perturbation theory to third order, for the electrons at low frequency with the ions held, on the structure from r²SCAN+rVV10", "program": "The DFT code, with our own scripts for the figures over directions", "known_error": "In our tests on CdTe, ZnGeP₂, GaAs and ZnO, whose gaps in r²SCAN are under 1.5 eV, the largest entries were 1.2, 1.2, 1.35 and 3.2 times those measured with infrared light (ZnO's by Zu et al., arXiv:2304.14532), and a smaller entry was far rougher."}, "notes": ["The response has local fields but no excitons, and keeps r²SCAN's own gap, which is about 1.3 eV on its k-mesh, though a mesh can miss the band edges.", "d is half of χ⁽²⁾, in Voigt's notation with x along a and z along c. Symmetry, and Kleinman's at low frequency, gives the entries that aren't listed, and all change sign in the inverted crystal.", "A powder's d is Kurtz and Perry's root mean square over orientations, which ignores phase matching. The largest d is a size, without its sign.", "Where a cation has a lone pair, as Pb, Bi and Sn can, r²SCAN can greatly overstate the polar distortion, as it did in PbTiO₃ and Sn₂P₂S₆.", "The values leave out spin–orbit coupling.", "The remaining notes are on the crystal's structure and ground state.", "The gap in r²SCAN+rVV10 is typically 20 to 30% too narrow, by our tests.", "With spin–orbit coupling a gap in r²SCAN+rVV10 is usually too narrow, so it needn't be nearer the real one than the gap without."], "values": {"powder_d_pm_per_V": 13.2, "largest_d_with_pump_and_harmonic_polarised_alike_pm_per_V": 17.6, "light_polarised_for_that_d": "at θ = 65° from z and φ = −30° from x", "d_pm_per_V": {"d22": -13.6, "d33": -12.7, "d31": -6.3}, "refractive_indices_for_light_polarised": {"across c": 2.959, "along c": 2.487}, "miller_ratio_pm_per_V": 0.04}, "structure": {"cell": {"a": 3.744, "c": 6.097}, "sites": [["Sn", "1a", 0, 0, 0], ["Se", "1b", "1/3", "2/3", 0.2611], ["S", "1c", "2/3", "1/3", 0.7624]], "relaxed_in": "r²SCAN+rVV10", "starting_structure": "a calculated one from the Materials Project"}, "ground_state": {"method": "r²SCAN+rVV10", "program": "dft", "energy_above_hull_meV_per_atom": 14, "magnetic_order": "none"}, "notes_on_the_results": {"notes": ["Miller's ratio is the powder's d over the cube of the mean linear susceptibility. The run bounds its own numerical error at 0.05 pm/V in an entry of d.", "The remaining notes are on the crystal's structure and ground state.", "Another structure of this formula, one from OQMD in space group Pmn2_1, lies 9 meV per atom below the crystal."]}, "run_times": {"this_property": ["r²SCAN DFPT Raman tensors and χ⁽²⁾ with their ground state (3 atoms, 144 k-points, 1,352-point k-mesh for the density and further k-points of its own for the field's response): 60 s on 16 vCPUs (Intel Xeon)."]}}